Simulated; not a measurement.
{"fragment": "CHCHNH", "formula": "C2H3N", "face": "CoSi₂(110)", "about": "Part of a network of reactions for the thermal atomic layer deposition of CoSi2 on itself. The slab was cut from the crystal at rev-vdW-DF2's lattice (a = 5.349 Å), and is 7.6 Å thick, with its lowest 60% of atoms held and Co and Si outermost. In rev-vdW-DF2 its surface energy is 16% above that of the lowest face that was tried, (111), at chemical potentials midway between those of the film's equilibria with its two neighbouring solids. In rev-vdW-DF2's tests of this slab with Cl, CO and an adatom, a finer k-mesh than the energies' moved an energy of adsorption by up to 0.03 eV (1.8%), a wider cell (where the site was the same) by 0.02 eV (1.3%), and more held layers by 0.03 eV (1.8%), where the percentages are of those energies' mean size.", "method": "Plane-wave PAW DFT. rev-vdW-DF2 made the structures and vibrations, from starts that learned potentials proposed, and r²SCAN+rVV10, optB88-vdW and RPBE are single points on those structures. optB88-vdW is close kin to rev-vdW-DF2, so their agreement shows little, and RPBE has no dispersion, so it binds large fragments too weakly. A star marks what is adsorbed. Each fragment is alone in its cell on a clean face, where a film that grows is crowded and rough. Energies are electronic, with no zero-point energy unless they say so. The slab is Co30Si60, with its lowest 54 atoms held, in a cell of 1.21 nm² by 25 Å, with a dipole correction. Its k-mesh is 2×2 shifted for structures and 3×3 shifted for energies, which are extrapolated from a Gaussian smearing of 0.2 eV. Each energy had a search for lower electronic states. rev-vdW-DF2's also tested for a magnet, and the other methods have spin only where it found one. Free molecules and solids were relaxed in rev-vdW-DF2 too, in cells and meshes of their own, and each method has one cutoff for them and the slab. Atoms count as bonded within 1.22 times the sum of their covalent radii plus 0.1 Å, and hollows of different stacking aren't told apart. Wavenumbers are with the slab held still, so by the reduced mass the stretch of a bond to one of its atoms is too low, by up to about half where that atom is much the lighter.", "search": "The learned potential PET-MAD relaxed 112 starts, which were made by docking it at random sites. It then tried 64 changes to the lowest. Another learned potential relaxed 144 more starts. DFT relaxed 3 of the proposed structures.", "known_errors": ["Against 9 binding energies of H, O and small molecules on Ru, Rh and Ir, derived from measurements, the mean absolute error was 0.33 eV (29% of the mean size) in rev-vdW-DF2, 0.49 (43%) in r²SCAN+rVV10, 0.33 (29%) in optB88-vdW and 0.29 (25%) in RPBE. In rev-vdW-DF2, all of them were too strong. RPBE's error is mostly that of NH₃ and two alkanes, which it binds too weakly or not at all. In rev-vdW-DF2, 7 differences between them of over 0.2 eV (0.61 on average) were 25% off, and 100% had the right sign. So rev-vdW-DF2 missed our pass mark (0.2 eV and 25%, with differences under 50% off and 85% right in sign). Trends between faces are barely tested. No measured case had a halogen, a precursor or a large ligand, or was on Mo or a compound.", "A random 75 early fragments were searched again, about three times as hard and from another seed. In rev-vdW-DF2 that found a state over 0.1 eV lower (3% of a mean formation energy) in 6 of them, by at most 0.8 eV. The larger ones among them had had about 50 to 65 starts on PET-MAD, where later ones have 112."], "first_starts_that_became_something_else_on_PET-MAD": {"cyclo[CHCHNH]*": 1}, "formation_energy_eV": {"reaction": "2 CH4(g) + NH3(g) → CHCHNH* + 4 H2(g)", "rev-vdW-DF2": 1.37, "r²SCAN+rVV10": 1.37, "optB88-vdW": 1.38, "RPBE": 2.47, "range": "1.10 eV, 67% of their mean size (0.01 eV without RPBE)", "signs": "agree"}, "in_rev-vdW-DF2": {"bonded": "C to 1 Co and 1 Si; C to 1 Co; N to 1 Co and 1 Si", "bonds_to_the_slab_Å": {"C1–Si(s)": [1.87], "C1–Co(s)": [2.1], "C3–Co(s)": [2.05], "N5–Si(s)": [1.83], "N5–Co(s)": [2.06]}, "own_bonds_Å": {"C1–H2": 1.09, "C1–C3": 1.41, "C3–H4": 1.09, "C3–N5": 1.4, "N5–H6": 1.03}, "bader_charge_e": -1.33, "bader_charges_e": {"C1": -0.78, "H2": 0.06, "C3": 0.29, "H4": 0.08, "N5": -1.39, "H6": 0.4}, "work_function_eV": {"clean": 5.09, "with_it": 4.45}, "d_band_centre_of_the_bonded_atoms_when_clean_eV": -1.17, "largest_move_of_a_slab_atom_Å": 0.31, "wavenumbers_cm-1": "205 245 313 427 449 544 718 748 794 883 1009 1134 1228 1287 1417 3057 3072 3353", "poses_and_their_eV_above_it_on_the_structures_mesh": [["C to 1 Co and 1 Si; C to 1 Co; N to 1 Co and 1 Si", 0.0], ["C to 1 Co and 1 Si; N to 1 Co and 1 Si", 0.46], ["C to 2 Si; N to 1 Co", 0.47]], "structure_Å": "C1 0.00 0.00 1.51; H2 0.69 0.68 2.01; C3 -1.28 -0.11 2.08; H4 -1.58 0.40 3.00; N5 -2.26 -0.85 1.41; H6 -3.22 -0.74 1.78; Co(s) -1.50 0.61 0.17; Si(s) 0.47 -1.03 0.02; Si(s) -1.92 -1.90 -0.05"}, "run_times": ["a search for a fragment's poses with the learned potential PET-MAD (96 atoms): 639 s on 16 vCPUs (Intel Xeon).", "relaxations with a learned potential, and not DFT (96 atoms): 29 s on one shared H100.", "rev-vdW-DF2 relaxation of a slab, 4 runs (90 to 96 atoms): 25 to 118 s each on 16 vCPUs (AMD EPYC, Intel Xeon).", "rev-vdW-DF2 single point on a slab, with a search for lower electronic states, 3 runs (90 to 96 atoms): 59 to 517 s each on 16 vCPUs (AMD EPYC, Intel Xeon).", "r²SCAN+rVV10 single point on a slab, with a search for lower electronic states, 2 runs (90 to 96 atoms): 132 to 211 s each on 16 vCPUs (AMD EPYC, Intel Xeon).", "optB88-vdW single point on a slab, with a search for lower electronic states, 2 runs (90 to 96 atoms): 77 to 154 s each on 16 vCPUs (Intel Xeon).", "RPBE single point on a slab, with a search for lower electronic states, 2 runs (90 to 96 atoms): 38 to 85 s each on 16 vCPUs (AMD EPYC, Intel Xeon).", "rev-vdW-DF2 force constants of an adsorbate by finite differences in the DFT code (96 atoms): 1,915 s on 16 vCPUs (Intel Xeon)."]}